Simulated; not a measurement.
{"formula": "Sr3Ga3Al8", "space_group": "Immm", "property": "relaxed structure and formation energy", "method": {"name": "r²SCAN", "program": "dft", "known_error": "On alloys and other crystals with few anions or none in our tests, it missed measured formation enthalpies by 0.05 eV per atom and volumes by 1.5% on average. Its competing phases and elements may have used any of our builds. Put on one zero, their energies agreed within 0.13 meV per atom in nine of ten, but about one magnetic run in fifty ended in another state."}, "notes": ["A learned potential took the relaxation's first steps, and DFT finished it. No distortion of lower symmetry was looked for, except any that an order of spins or orbitals brings, so the crystal may be unstable against one.", "The hull is built from a list of measured and predicted phases of these elements, in the same method. Most of those were relaxed by a learned potential and then loosely by DFT, which in a few left the potential's cell as it was.", "The states at the Fermi level are averaged over about 0.1 eV.", "A label such as Sr1 counts that element's sites, in the structure's order.", "The formation energy is relative to fcc Sr (ferromagnetic in r²SCAN, unlike the real metal; the moments lower that metal by about 8 meV per Sr atom), α-Ga and fcc Al.", "Our list of phases has no other structure of this formula, so none was compared."], "values": {"formation_energy_eV_per_atom": -0.235, "energy_above_hull_meV_per_atom": 128, "cohesive_energy_eV_per_atom": 3.28, "band_gap_eV": 0.0, "states_at_fermi_level_per_eV_per_atom": 0.34, "unenhanced_sommerfeld_coefficient_mJ_per_K2_per_mol_of_atoms": 0.8, "density_g_per_cm3": 3.73, "volume_Å3_per_atom": 21.86, "magnetic_order": "none", "dimensions_of_bonding": 3, "is_polar": false, "nearest_neighbours_Å": {"Ga–Al": 2.64, "Al–Al": 2.71, "Sr–Ga": 3.25, "Sr–Al": 3.32}, "neighbours": {"Sr1": "12 Al (8 at 3.37 and 4 at 3.38 Å) and 4 Ga at 3.71 Å", "Sr2": "4 Ga (2 at 3.25 and 2 at 3.27 Å) and 10 Al (4 at 3.32, 4 at 3.34 and 2 at 3.63 Å)", "Ga1": "4 Al at 3.04 Å, 4 Ga at 3.22 Å and 4 Sr at 3.25 Å [cuboctahedron]", "Ga2": "6 Al (2 at 2.64 and 4 at 2.92 Å), 2 Ga at 3.22 Å and 4 Sr (2 at 3.27 and 2 at 3.71 Å)", "Al1": "3 Al (2 at 2.71 and 1 at 2.72 Å), 3 Ga (2 at 2.92 and 1 at 3.04 Å) and 4 Sr (2 at 3.34, 1 at 3.38 and 1 at 3.63 Å) [2 more Al at 3.59 Å]", "Al2": "1 Ga at 2.64 Å, 4 Al (3 at 2.71 and 1 at 2.72 Å) and 4 Sr (2 at 3.32 and 2 at 3.37 Å)"}, "lowest_mixture_of_other_formulas": [{"formula": "SrGaAl3", "space_group": "I4mm", "share_of_atoms": 0.893, "formation_energy_eV_per_atom": -0.352, "structure_is_from": "Alexandria"}, {"formula": "SrGaAl", "space_group": "P-6m2", "share_of_atoms": 0.107, "formation_energy_eV_per_atom": -0.458, "structure_is_from": "the Materials Project"}], "energy_above_that_mixture_meV_per_atom": 128}, "structure": {"cell": {"a": 4.514, "b": 10.47, "c": 12.949}, "sites": [["Sr", "2a", 0, 0, 0], ["Sr", "4i", 0, 0, 0.3194], ["Ga", "2d", 0.5, 0, 0.5], ["Ga", "4h", 0, 0.2189, 0.5], ["Al", "8l", 0, 0.2701, 0.1432], ["Al", "8l", 0, 0.3704, 0.3373]], "relaxed_in": "r²SCAN", "before_relaxation": {"source": "a calculated one from the Alexandria database", "space_group": "Immm", "cell": {"a": 4.498, "b": 10.606, "c": 13.043}, "sites": [["Sr", "2a", 0, 0, 0], ["Sr", "4i", 0, 0, 0.3187], ["Ga", "2d", 0.5, 0, 0.5], ["Ga", "4h", 0, 0.2179, 0.5], ["Al", "8l", 0, 0.2696, 0.1454], ["Al", "8l", 0, 0.3724, 0.3379]]}}, "notes_on_the_results": {"notes": ["No moments survive from a start with parallel spins."]}, "run_times": {"relaxation_and_ground_state": ["The learned potential PET-MAD, first guess at the structure, which DFT may not use (14 atoms): 16 s on 4 vCPUs (Intel Xeon).", "r²SCAN single point, 2 runs (14 atoms): 15 s (135 k-points, light settings) and 28 s (45 k-points, spin-polarised) on 4 vCPUs (Intel Xeon).", "r²SCAN single point, 2 runs (14 atoms): 5 s (288 k-points) and 5 s (135 k-points, spin-polarised, light settings) on 16 vCPUs (AMD EPYC).", "r²SCAN relaxation, 2 runs (14 atoms): 14 s (135 k-points, 6 steps) and 18 s (288 k-points, 4 steps) on 16 vCPUs (Intel Xeon).", "r²SCAN single point with band energies (14 atoms, 135 k-points, bands at 148 k-points): 18 s on 16 vCPUs (Intel Xeon).", "Together these used 20 vCPU-minutes."]}}